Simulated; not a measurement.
{"formula": "Ba4Cu3Ge20", "space_group": "Pm-3n", "property": "sound speeds, the Debye temperature, and rough estimates of the thermal conductivity", "method": {"name": "Christoffel's equation for sound, starting from the crystal as relaxed in r²SCAN", "program": "dft", "run_in": "r²SCAN", "by_quantity": ["Debye temperature, longitudinal speed of sound, transverse speed of sound: r²SCAN, from the elastic constants"], "in_general": "The elastic constants, from strained cells in the ground state's own method, give the speeds and the Debye temperature. Cahill's model gives the conductivity of a glass, and Slack's formula a rough one for the crystal, with no scattering calculated and the anharmonicity guessed from Poisson's ratio. In our test on 51 measured crystals, with r²SCAN's elastic constants, Slack's was typically off by a factor of 2.6, either way. The ground state's own program gives the stresses. Our own scripts fit the elastic constants to them, and apply the published formulas."}, "caution": "Some of these results are doubtful; see the notes after them.", "structure": {"cell": {"a": 10.687}, "sites": [["Ba", "2a", 0, 0, 0], ["Ba", "6c", 0.25, 0, 0.5], ["Cu", "6d", 0.25, 0.5, 0], ["Ge", "16i", 0.1832, 0.1832, 0.1832], ["Ge", "24k", 0, 0.1197, 0.3163]], "relaxed_in": "r²SCAN", "starting_structure": "a measured one from the Crystallography Open Database"}, "values": {"longitudinal_sound_speed_of_a_polycrystal_in_km/s": 4.27, "shear_sound_speed_of_a_polycrystal_in_km/s": 2.35, "Debye_mean_of_the_sound_speeds_in_km/s": 2.61, "highest_sound_speed_in_any_direction_in_km/s": 4.42, "lowest_sound_speed_in_any_direction_in_km/s": 2.08, "acoustic_impedance_of_a_polycrystal_in_MRayl": 25.5, "Debye_temperature_from_the_elastic_constants_in_K": 275, "least_lattice_thermal_conductivity_at_300_K_by_Cahill's_model_in_W/(m_K)": 0.59, "lattice_thermal_conductivity_at_300_K_by_Slack's_formula_in_W/(m_K)": null}, "notes_on_the_results": {"notes": ["Sound, from the elastic constants by the DFT code's r²SCAN: in a polycrystal 4.27 km/s lengthwise and 2.35 in shear, from a bulk modulus of 64.9 GPa, a shear modulus of 32.9 GPa and a density of 5.97 g/cm³. Its acoustic impedance is 25.5 MRayl.", "The three waves' speeds in km/s are 4.08, 2.55 and 2.55 along a. Over all directions they range from 2.08 to 4.42.", "Debye temperature: 275 K, from a mean speed of 2.61 km/s, which is over the single crystal's directions and weights the slowest waves most.", "Cahill's model gives 0.59 W/(m K) at 300 K for the conductivity that its lattice would have as a glass, which is roughly the least that it could have.", "In r²SCAN it is a metal, whose electrons carry and scatter heat, so Slack's estimate is left out.", "A strain moves atoms by up to 0.09 Å, so a constant may depend on the strain's size."]}, "run_times": {"this_calculation": ["r²SCAN relaxation in a fixed cell for the elastic constants, 3 runs (54 atoms, 7×7×7 k-mesh): from 7.2 min (2 steps) to 95 min (8 steps) on 16 vCPUs (Intel Xeon), summing to 3.1 h.", "r²SCAN single point for the elastic constants (54 atoms, 7×7×7 k-mesh): 2.7 min on 16 vCPUs (Intel Xeon).", "Together these used 50 vCPU-hours."]}}